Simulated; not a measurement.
{"formula": "RhAsSe", "space_group": "P2_13", "property": "Seebeck coefficient against doping and temperature", "of": {"carriers": "holes"}, "method": {"name": "Boltzmann equation at a constant relaxation time, on r²SCAN's bands with spin–orbit coupling", "program": "The DFT code and BoltzTraP2 26.3.1", "known_error": "In our only tests with gaps over 1 eV in r²SCAN, on three oxides and TiCoSb, whose gaps reach 2.2 eV, it fell short of all 14 measured coefficients, typically by a third."}, "notes": ["BoltzTraP2 interpolated the bands from 301 k-points that symmetry leaves distinct, and misses further points near the edges by about 2 meV.", "Each mass is that of one parabolic band with as many holes and the same conductivity or Seebeck coefficient. Those are of the holes alone, and count the undoped crystal's own among them.", "While one sign of carrier conducts, the coefficient depends on how the relaxation time changes with energy, and not on its length. The second set of values has scattering in proportion to the density of states, which in doped crystals missed measurements by more, nearly always falling short, and sometimes had the wrong sign.", "The highest power factor is sought among the dopings of 10¹⁷ to 10²¹ per cm³ that give the coefficient the carriers' own sign, and leave the Fermi level within 0.5 eV of the gap.", "Doping only moves the Fermi level in the static crystal's bands, which is crude at 10²¹ per cm³. Phonon drag and polarons are left out, and whether the crystal can be so doped or so heated isn't calculated."], "caution": "Some of these results are doubtful; see the notes after them.", "structure": {"cell": {"a": 5.969}, "sites": [["Rh", "4a", 0.005, 0.005, 0.005], ["As", "4a", 0.6182, 0.6182, 0.6182], ["Se", "4a", 0.3828, 0.3828, 0.3828]], "relaxed_in": "r²SCAN", "starting_structure": "a calculated one from the Materials Project"}, "values": {"net_doping_per_cm3": [1e+18, 1e+19, 1e+20, 1e+21], "seebeck_coefficient_microvolt_per_K": {"300 K": [589, 392, 204, 61], "600 K": [682, 484, 289, 117], "900 K": [533, 534, 341, 157]}, "seebeck_coefficient_with_scattering_by_density_of_states_microvolt_per_K": {"300 K": [519, 324, 148, 20], "600 K": [617, 419, 226, 57], "900 K": [535, 470, 276, 94]}, "conductivity_over_relaxation_time_1e18_per_ohm_m_s": {"300 K": [0.068, 0.68, 6.6, 53], "600 K": [0.057, 0.57, 5.6, 46], "900 K": [0.07, 0.47, 4.6, 39]}, "undoped_seebeck_coefficient_microvolt_per_K": {"600 K": 380, "900 K": 231}, "undoped_seebeck_coefficient_with_scattering_by_density_of_states_microvolt_per_K": {"600 K": 460, "900 K": 341}, "undoped_conductivity_over_relaxation_time_1e18_per_ohm_m_s": {"600 K": 0.00078, "900 K": 0.046}, "undoped_carriers_of_each_sign_per_cm3": {"600 K": 9400000000000000.0, "900 K": 6.6e+17}, "fermi_level_below_the_valence_band_top_eV": {"300 K": [-0.11, -0.05, 0.02, 0.15], "600 K": [-0.28, -0.16, -0.04, 0.13], "900 K": [-0.46, -0.3, -0.12, 0.09]}, "conductivity_mass_in_electron_masses": {"300 K": [0.41, 0.41, 0.43, 0.53], "600 K": [0.49, 0.49, 0.5, 0.61], "900 K": [0.6, 0.61, 0.62, 0.72]}, "seebeck_mass_in_electron_masses": {"300 K": [2.1, 2.1, 2.1, 2.1], "600 K": [2.2, 2.2, 2.2, 2.2], "900 K": [2.2, 2.2, 2.2, 2.2]}, "highest_power_factor_over_relaxation_time_1e10_W_per_m_K2_s": {"300 K": 31, "600 K": 68, "900 K": 98}, "doping_at_that_power_factor_per_cm3": {"300 K": 2e+20, "600 K": 5e+20, "900 K": 8e+20}, "seebeck_coefficient_at_that_power_factor_microvolt_per_K": {"300 K": 144, "600 K": 160, "900 K": 171}, "gap_of_these_bands_eV": 1.07}, "ground_state": {"method": "r²SCAN", "program": "dft", "energy_above_hull_meV_per_atom": 10, "magnetic_order": "none"}, "notes_on_the_results": {"notes": ["The undoped crystal's own electrons and holes change the coefficient by 10 μV/K or more up to 10¹⁸ per cm³ at 900 K, and the second set's often at heavier doping and lower temperature too. Those values hang on the gap, and on giving electrons and holes the same relaxation time. r²SCAN usually makes a gap too narrow. HSE06 gives these bands a gap of 1.47 eV.", "The bands have a gap of 1.07 eV, against a gap of 1.08 eV without spin–orbit coupling.", "Within 0.3 eV of their top, the valence bands have maxima at a point near k = (0.4, 0, 0.37) (12 valleys). Here k is in the reciprocal axes of the conventional cell. Valleys with a barrier of under 15 meV between them count as one.", "The undoped values hang on the gap, and the coefficient above all on the assumption that electrons and holes have the same relaxation time. At 600 K they hold only for a perfect crystal, since a real one's defects can outnumber so few carriers. At 600 K the coefficient can be tens of μV/K off, since the sums count no state over 18 kT from the Fermi level. At 300 K the gap is too wide for the sums to give them.", "The remaining notes are on the crystal's structure and ground state.", "The crystal lies 10 meV per atom above another structure of this formula, one from Alexandria in space group Pca2_1.", "At its size, the gap in r²SCAN is typically 20 to 40% too narrow, by our tests, and can be under half the real one."]}, "run_times": {"this_property": ["r²SCAN+SOC single point with band energies, 4 runs (12 atoms, 54 k-points): from 16 s (bands at 22 k-points) to 65 s (bands at 155 k-points) on 16 vCPUs (AMD EPYC), summing to 2.7 min.", "BoltzTraP2, band interpolation and Boltzmann transport (12 atoms, 20 bands, 301 irreducible k-points): 15 s on 4 vCPUs (AMD EPYC).", "BoltzTraP2, band interpolation and search for valleys (12 atoms, 20 bands, 301 irreducible k-points): 11 s on 4 vCPUs (AMD EPYC).", "Together these used 45 vCPU-minutes."]}}